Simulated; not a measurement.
{"formula": "K2CaZrSe4", "space_group": "P2/m", "property": "relaxed structure and formation energy", "method": {"name": "r²SCAN+rVV10", "program": "dft"}, "notes": ["A learned potential took the relaxation's first steps, and DFT finished it. No distortion of lower symmetry was looked for, except any that an order of spins or orbitals brings, so the crystal may be unstable against one.", "The hull is built from a list of measured and predicted phases of these elements, in the same method. Most of those were relaxed by a learned potential and then loosely by DFT, which in a few left the potential's cell as it was.", "In our tests the cohesive energies of 22 transition metals missed by 0.4 eV per atom on average, and a compound carries its elements' errors in proportion.", "A label such as K1 counts that element's sites, in the structure's order.", "The formation energy is relative to bcc K, fcc Ca, ω-Zr (lower in r²SCAN+rVV10 than its usual form) and trigonal Se."], "caution": "Some of these results are doubtful; see the notes after them.", "values": {"formation_energy_eV_per_atom": -1.775, "energy_above_hull_meV_per_atom": 22, "cohesive_energy_eV_per_atom": 4.38, "band_gap_eV": 1.04, "gap_is_direct": true, "least_direct_gap_eV": 1.04, "density_g_per_cm3": 3.96, "volume_Å3_per_atom": 27.51, "magnetic_order": "none", "dimensions_of_bonding": 3, "is_polar": false, "nearest_neighbours_Å": {"Zr–Se": 2.69, "Ca–Se": 2.91, "K–Se": 3.17}, "neighbours": {"K1": "6 Se (4 at 3.32 and 2 at 3.37 Å) [KSe₆ octahedron, angles 76 to 104°]", "K2": "6 Se (2 at 3.17 and 4 at 3.19 Å) [KSe₆ octahedron, angles 75 to 105°]", "Ca": "6 Se (4 at 2.91 and 2 at 2.92 Å) [CaSe₆ octahedron, angles 82 to 98°]", "Zr": "6 Se (2 at 2.69 and 4 at 2.76 Å) [ZrSe₆ octahedron, angles 85 to 95°]", "Se1": "1 Zr at 2.69 Å, 2 Ca at 2.91 Å and 3 K (2 at 3.19 and 1 at 3.37 Å)", "Se2": "2 Zr at 2.76 Å, 1 Ca at 2.92 Å and 3 K (1 at 3.17 and 2 at 3.32 Å)"}, "lowest_mixture_of_other_formulas": [{"formula": "K2ZrSe3", "space_group": "C2/m", "share_of_atoms": 0.75, "formation_energy_eV_per_atom": -1.59, "structure_is_by_analogy": true}, {"formula": "CaSe", "space_group": "Fm-3m", "share_of_atoms": 0.25, "formation_energy_eV_per_atom": -2.337, "structure_is_from": "the Materials Project"}], "energy_above_that_mixture_meV_per_atom": 2}, "structure": {"cell": {"a": 7.179, "b": 4.081, "c": 7.855, "beta": 107.04}, "sites": [["K", "1a", 0, 0, 0], ["K", "1e", 0.5, 0.5, 0], ["Ca", "1f", 0, 0.5, 0.5], ["Zr", "1g", 0.5, 0, 0.5], ["Se", "2m", 0.2588, 0, 0.7048], ["Se", "2n", 0.2838, 0.5, 0.2986]], "relaxed_in": "r²SCAN+rVV10", "before_relaxation": {"source": "a calculated one from the Alexandria database", "space_group": "P2/m", "cell": {"a": 7.265, "b": 4.125, "c": 7.976, "beta": 106.95}, "sites": [["K", "1a", 0, 0, 0], ["K", "1e", 0.5, 0.5, 0], ["Ca", "1f", 0, 0.5, 0.5], ["Zr", "1g", 0.5, 0, 0.5], ["Se", "2m", 0.259, 0, 0.7025], ["Se", "2n", 0.2853, 0.5, 0.3007]]}}, "notes_on_the_results": {"notes": ["Through its 6 Se, Ca shares edges with 2 Ca and 4 Zr. Through its 6 Se, Zr shares edges with 4 Ca and 2 Zr. That count leaves out K.", "The crystal lies 22 meV per atom above another structure of this formula, one from our own calculations in space group C2/c. That structure has a formation energy of −1.797 eV per atom and 27.5 Å³ per atom, and is listed with 16 atoms in its primitive cell. On its own mesh of k-points, that structure's gap is 1.9 eV in r²SCAN+rVV10.", "No moments survive from a start with parallel spins.", "The band gap is direct, at Γ.", "At its size, the gap in r²SCAN+rVV10 is typically 20 to 40% too narrow, by our tests, and can be under half the real one."], "on_the_method": {"known_error": "On compounds with a large volume per atom in our tests, it missed measured formation enthalpies by 0.06 eV per atom and volumes by 1.7% on average. Its competing phases and elements may have used any of our builds. Put on one zero, their energies agreed within 0.13 meV per atom in nine of ten, but about one magnetic run in fifty ended in another state."}}, "run_times": {"relaxation_and_ground_state": ["The learned potential PET-MAD, first guess at the structure, which DFT may not use (8 atoms): 14 s on 4 vCPUs (AMD EPYC).", "r²SCAN+rVV10 single point, 2 runs (8 atoms): 23 s (168 k-points) and 27 s (48 k-points, spin-polarised) on 4 vCPUs (Intel Xeon).", "r²SCAN+rVV10 relaxation (8 atoms, 48 k-points, 5 steps): 14 s on 4 vCPUs (Intel Xeon).", "r²SCAN+rVV10 single point with band energies (8 atoms, 48 k-points, bands at 111 k-points): 8 s on 16 vCPUs (Intel Xeon).", "r²SCAN+rVV10 single point with band energies (8 atoms, 48 k-points, bands at 5 k-points): 8 s on 4 vCPUs (Intel Xeon).", "Together these used 7.9 vCPU-minutes."]}}